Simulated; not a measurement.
{"step": "BN* → B* + N*", "face": "γ-TiAl(110)", "about": "Part of a survey of atoms and small clusters of C, B, Si and P, some with N or O, which a precursor or co-reactant might leave in the thermal atomic layer deposition of TiAl on itself. The slab was cut from the crystal at rev-vdW-DF2's lattice (a = 2.808, c = 4.064 Å), and is 8.4 Å thick, with its lowest 57% of atoms held and Al outermost. Its indices are those of the usual four-atom cell, whose a is √2 times that one. In rev-vdW-DF2 it had the lowest surface energy, by only 1 to 3%, of 8 endings of 5 low-index faces that aren't polar, each in its smallest cell, at chemical potentials midway between those of the film's equilibria with its two neighbouring solids. In rev-vdW-DF2's tests of this slab with Cl, CO and an adatom, a finer k-mesh than the energies' moved an energy of adsorption by up to 0.02 eV (1.3%), a wider cell (where the site was the same) by 0.02 eV (1.4%), and more held layers by 0.09 eV (6.0%), where the percentages are of those energies' mean size. The film is taken to be this form of the crystal, though it may grow in another, or be amorphous. The clean slab has no moment in rev-vdW-DF2, but r²SCAN+rVV10 has a magnetic state that is 5 meV an atom lower, which isn't used.", "method": "Plane-wave PAW DFT in our DFT code. rev-vdW-DF2 made the structures and vibrations, from starts that learned potentials proposed, and r²SCAN+rVV10, optB88-vdW and RPBE are single points on those structures. optB88-vdW is close kin to rev-vdW-DF2, so their agreement shows little, and RPBE has no dispersion, so it binds large fragments too weakly. A star marks what is adsorbed. Each fragment is alone in its cell on a clean face, where a film that grows is crowded and rough. Energies are electronic, with no zero-point energy unless they say so. The slab is Al48Ti36, with its lowest 48 atoms held, in a cell of 1.37 nm² by 22.5 Å, with a dipole correction. Its k-mesh is 2×2 shifted for structures and 3×3 for energies, which are extrapolated from a Gaussian smearing of 0.2 eV. Each energy had a search for lower electronic states. rev-vdW-DF2's also tested for a magnet, and the other methods have spin only where it found one. Wavenumbers are with the slab held still, so by the reduced mass the stretch of a bond to one of its atoms is too low, by up to about half where that atom is much the lighter. Reactants and products are each at their lowest found, and apart, from runs that aren't among those timed here. Atoms count as bonded within 1.22 times the sum of their covalent radii plus 0.1 Å, and hollows of different stacking aren't told apart.", "search": "The learned potential PET-MAD began 18 scans and 40 guesses with the bonds half made, and refined the lowest, which it also tried at 24 other places. Another learned potential climbed from 32 copies of the lowest tops. DFT tried 1 of the lowest paths, and a lower one may exist. Moves between sites and conformers are taken to be faster than the step. One calculator jumped between all these structures, which is the likely cause of any warning on its trajectory's energy.", "known_errors": ["Against 15 barriers of small molecules on Ru, Rh, Ir and NiAl, derived from measurements (three are those of functionals that match molecular beams, one of them RPBE), the mean absolute error was 0.41 eV (46% of the mean size) in rev-vdW-DF2, 0.50 (55%) in r²SCAN+rVV10, 0.35 (39%) in optB88-vdW and 0.16 (18%) in RPBE. On average rev-vdW-DF2 put the 7 from the gas 0.56 eV (77%) too low, the 5 splittings on the surface 0.29 eV (31%) too low and the 3 recombinations 0.28 eV (22%) too high. In rev-vdW-DF2, 29 differences between them of over 0.2 eV (0.87 on average) were 58% off, and 86% had the right sign. So rev-vdW-DF2 missed our pass mark (0.2 eV and 25%, with differences under 50% off and 85% right in sign). RPBE met it. Trends between faces are barely tested. No measured case had a halogen, a precursor or a large ligand, or was on Mo or a silicide.", "No measured case had B, Si, P, a bare cluster or a C–C scission, and the error in an energy of formation grows with each atom.", "A random 162 steps were searched again on PET-MAD alone, about three times as hard and from another seed. In rev-vdW-DF2 its top was over 0.1 eV lower (about 14% of a typical barrier) in 24, and that much higher in 11. Only 10 of the lower ones were converged saddles that lead to the products, and those were at most 0.5 eV lower.", "As a test of the program alone, VASP made r²SCAN+rVV10 single points on the same structures for 1099 steps of smaller fragments without spin. Its barriers differed from our DFT code's by a mean 0.004 eV (0.6% of their mean size), and by at most 0.03."], "outcome": "The top is a saddle that was converged on DFT's forces, with a negative curvature along its mode. DFT relaxations from its two sides gave the structures before and after it. Those could stop at 0.05 eV/Å, so either may be a shelf and no true minimum.", "top_above_the_reactants_eV": {"rev-vdW-DF2": 0.83, "r²SCAN+rVV10": 0.92, "optB88-vdW": 0.8, "RPBE": 0.92, "range": "0.12 eV, 14% of their mean size (0.12 eV without RPBE)"}, "reaction_energy_eV": {"rev-vdW-DF2": -0.17, "r²SCAN+rVV10": -0.25, "optB88-vdW": -0.2, "RPBE": -0.03, "range": "0.22 eV, 135% of their mean size (0.08 eV without RPBE)", "signs": "too near zero to tell"}, "rates": {"about": "By transition-state theory, at kT/h over the highest in free energy of the top and the two sides, with no tunnelling, diffusion or count of equivalent paths. Where two fragments meet, a constant is per site, and is to be multiplied by both coverages. The adsorbate's atoms vibrate harmonically on a rigid slab, with imaginary modes and those under 50 cm⁻¹ raised to that, which understates the entropy of what is loosely bound.", "°C": [200, 300, 400], "forward": {"rev-vdW-DF2_zero_point_change_to_the_top_eV": -0.07, "rev-vdW-DF2_prefactor_over_the_top_at_300_°C_per_s": "1.2e+13", "log10_rate_constant_per_s": {"rev-vdW-DF2": [4.9, 6.4, 7.4], "r²SCAN+rVV10": [4.0, 5.6, 6.8], "optB88-vdW": [5.3, 6.7, 7.7], "RPBE": [4.0, 5.6, 6.8], "range": [1.3, 1.1, 0.9], "range_without_RPBE": [1.3, 1.1, 0.9]}}, "backward": {"rev-vdW-DF2_zero_point_change_to_the_top_eV": -0.05, "rev-vdW-DF2_prefactor_over_the_top_at_300_°C_per_s": "1.5e+13", "log10_rate_constant_per_s": {"rev-vdW-DF2": [2.9, 4.8, 6.1], "r²SCAN+rVV10": [1.2, 3.4, 4.9], "optB88-vdW": [3.0, 4.8, 6.1], "RPBE": [3.5, 5.3, 6.5], "range": [2.3, 1.9, 1.6], "range_without_RPBE": [1.8, 1.4, 1.2]}}}, "in_rev-vdW-DF2": {"apart": {"BN*": "B to 2 Al and 2 Ti; N to 2 Al and 1 Ti", "B*": "B to 2 Al and 2 Ti", "N*": "N to 2 Al and 2 Ti"}, "along_the_path": {"before": {"eV_against_the_top_on_the_structures_mesh": -0.65, "parting_B1–N2_Å": 1.52, "bonded": "B to 2 Al and 2 Ti; N to 2 Al and 2 Ti"}, "top": {"eV_against_the_top_on_the_structures_mesh": 0.0, "parting_B1–N2_Å": 2.28, "bonded": "B to 2 Al and 2 Ti; N to 2 Al and 2 Ti"}, "after": {"eV_against_the_top_on_the_structures_mesh": -0.78, "parting_B1–N2_Å": 3.23, "bonded": "B to 2 Al and 2 Ti; N to 2 Al and 2 Ti"}}, "at_the_top": {"bonds_to_the_slab_Å": {"B1–Al(s)": [2.16, 2.17], "B1–Ti(s)": [2.22, 2.28], "N2–Al(s)": [1.94, 1.94], "N2–Ti(s)": [2.07, 2.08]}, "bader_charge_e": -3.55, "bader_charges_e": {"B1": -1.58, "N2": -1.97}, "work_function_eV": {"clean": 4.29, "with_it": 4.31}, "d_band_centre_of_the_bonded_atoms_when_clean_eV": 1.13, "largest_move_of_a_slab_atom_Å": 0.31, "wavenumbers_cm-1": "357i 226 358 416 485 547", "structure_Å": "B1 0.00 0.00 0.33; N2 0.00 -2.26 0.04; Ti(s) 0.00 -1.03 -1.63; Ti(s) 0.02 1.68 -1.20; Al(s) 2.12 0.38 0.16; Al(s) -2.12 0.38 0.15; Ti(s) 0.00 -3.84 -1.30; Al(s) 1.94 -2.39 0.14; Al(s) -1.93 -2.39 0.14"}}, "run_times": ["a search for a fragment's poses with the learned potential PET-MAD (86 atoms): 289 s on 16 vCPUs (Intel Xeon).", "a search for a step's saddles with the learned potential PET-MAD (86 atoms): 1,192 s on 16 vCPUs (Intel Xeon).", "rev-vdW-DF2 search for a saddle and its ends in our DFT code, with the learned potential PET-MAD choosing the steps (86 atoms): 375 s on 16 vCPUs (Intel Xeon).", "rev-vdW-DF2 relaxation of a slab in our DFT code (84 atoms): 24 s on 16 vCPUs (AMD EPYC).", "rev-vdW-DF2 single point on a slab in our DFT code, with a search for lower electronic states, 3 runs (84 to 86 atoms): 16 to 1,086 s each on 16 vCPUs (AMD EPYC, Intel Xeon).", "r²SCAN+rVV10 single point on a slab in our DFT code, with a search for lower electronic states, 2 runs (84 to 86 atoms): 80 to 347 s each on 16 vCPUs (AMD EPYC, Intel Xeon).", "optB88-vdW single point on a slab in our DFT code, with a search for lower electronic states, 2 runs (84 to 86 atoms): 35 to 64 s each on 16 vCPUs (AMD EPYC, Intel Xeon).", "RPBE single point on a slab in our DFT code, with a search for lower electronic states, 2 runs (84 to 86 atoms): 23 to 32 s each on 16 vCPUs (AMD EPYC).", "searches for saddles and their ends with a learned potential, and not DFT (86 atoms): 16 s on one shared H100.", "rev-vdW-DF2 force constants of an adsorbate by finite differences in our DFT code (86 atoms): 156 s on 16 vCPUs (AMD EPYC)."]}